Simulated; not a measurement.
{"formula": "Y6In2O", "space_group": "Fm-3m", "property": "orbital make-up of the electronic states", "method": {"name": "r²SCAN, with Löwdin's projections of the states", "program": "our DFT code", "known_error": "In our tests on 61 crystals, our DFT code and VASP agreed within 0.05 eV on a centre and 1 point on a share nine times in ten, but another choice of orbitals often changes a share by 10 to 60% of itself, and typically moves a centre by 0.1 eV, or by 0.3 for an early metal's d and 0.7 for a metal's p."}, "notes": ["Our DFT code projects the states on free atoms' orbitals, made orthogonal by Löwdin's method, and our own script averages over energy, so counts and shares are approximate.", "A shell's centre is the mean energy of the middle 80% of its filled states, over all its element's atoms, and its marks are the means around their 10% and 90% points. Its count includes its share of the bonds, so a formally empty shell has one too.", "What a shell has below the lowest energy that is counted, as in the 2s bands of N, O and F, is left out, so its count can be short.", "Energies are from the Fermi level, and states are counted down to −12 eV, or −17 for In 5s. A shell may have gaps between its marks, so its centre is a mean and needn't be a level. Weight in a distant band can pull a mark far out, and the centre too.", "Densities of states are of both spins, and are converged to about 5%, except beside narrow peaks and in dips. Those at the Fermi level are averaged over about 0.1 eV, so beside a steep edge they take in its tail.", "The rest of the states lies in shells that aren't named, such as most elements' outer s, or in no orbital, as between the atoms. Most metals' empty p shells aren't projected on, so their neighbours' counts and shares take in part of that weight.", "The d shell of Y is wide enough to take in part of the neighbours' states, so its weight in the filled states and at the Fermi level can be too high.", "These states are calculated without spin–orbit coupling, which would split In 5p."], "caution": "The crystal's structure or ground state is in some doubt; see the notes after the results.", "values": {"filled_shells": {"Y 4d": {"electrons_per_atom": 2.0, "centre_eV": -1.57, "lower_mark_eV": -5.5, "upper_mark_eV": -0.2}, "In 5s": {"electrons_per_atom": 1.1, "centre_eV": -5.81, "lower_mark_eV": -6.6, "upper_mark_eV": -4.6}, "In 5p": {"electrons_per_atom": 2.6, "centre_eV": -1.82, "lower_mark_eV": -3.0, "upper_mark_eV": -1.0}, "O 2p": {"electrons_per_atom": 4.9, "centre_eV": -6.21, "lower_mark_eV": -6.4, "upper_mark_eV": -5.2}}, "states_at_the_fermi_level_per_eV_per_atom": 0.69, "mean_states_per_eV_per_atom_in_ranges_from_the_fermi_level": {"−1.5 to 0 eV": 0.8, "−0.3 to 0 eV": 0.7, "0 to 0.3 eV": 0.66, "0 to 1.5 eV": 0.92}, "shares_at_the_fermi_level_percent": {"Y 4d": 88, "In 5p": 4, "O 2p": 1, "the rest": 6}, "states_at_the_fermi_level_per_eV_per_atom_of_its_element": {"Y 4d": 0.91, "In 5s": 0.004, "In 5p": 0.14, "O 2p": 0.086}}, "structure": {"cell": {"a": 9.701}, "sites": [["Y", "24e", 0.2492, 0, 0], ["In", "8c", 0.25, 0.25, 0.25], ["O", "4a", 0, 0, 0]], "relaxed_in": "r²SCAN", "starting_structure": "a calculated one from the Alexandria database"}, "ground_state": {"method": "r²SCAN", "program": "our DFT code", "energy_above_hull_meV_per_atom": 57, "magnetic_order": "ferromagnetic", "kind_of_order_is_decided_in_this_method": false}, "notes_on_the_results": {"notes": ["Within 1.5 eV of the Fermi level the density of states, per eV and atom and averaged over about 0.1 eV, is highest (1.43) at −1.25 eV. It stays above half of that from −1.48 to −0.98 eV. Within 1.5 eV of the Fermi level it is lowest (0.45) at −0.40 eV.", "The remaining notes are on the crystal's structure and ground state.", "The magnetic order is undecided, since the lowest states are too close to rank with confidence. DFT often gives a metal weak moments that the real one lacks, so this one's may not be real."]}, "run_times": {"this_property": ["Our DFT code, r²SCAN single point with density of states (9 atoms, 7×7×7 k-mesh, 12×12×12 k-mesh for the density of states, spin-polarised): 24 s on 16 vCPUs (AMD EPYC)."]}}